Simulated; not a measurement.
{"formula": "RhSbAs", "space_group": "P2_1/c", "property": "point defect", "of": {"defect": "N on As's site"}, "method": {"name": "r²SCAN supercell at one k-point, searched from several starting structures in PBEsol, corrected for its size, and set against HSE06's band edges", "program": "VASP 6.6.1, with our DFT code for the band edges and the permittivity, and pydefect 0.10.1 for the correction"}, "notes": ["Charges from +2 to −2 were calculated, in a supercell of 72 atoms whose images lie 11.7 Å apart. There, at one mean-value k-point, away from Γ, VASP relaxed 15 defect structures with PBEsol, and then, with r²SCAN, the best at each charge that the defect held. A relaxation stops, often at its first step in the second functional, once it is predicted to gain under 4 meV more in the first or 8 meV in the second, and that gain is counted. One that runs out of steps may have up to 50 meV left. The size correction (after Kumagai and Oba) uses a static permittivity of 29 to 31 by axis, from our DFT code's perturbation theory with r²SCAN. That functional gives this crystal a direct gap of only 0.50 eV, so the permittivity is a rough one, from a coarse k-mesh that avoids the points of high symmetry.", "N₂ is taken as no richer than at 1000 K and 1 bar, and all else is at 0 K.", "An electron that might trap itself beside it wasn't sought. Only the nearest neighbours are listed, so longer bonds may be left out."], "caution": "The crystal's structure or ground state is in some doubt; see the notes after the results.", "structure": {"cell": {"a": 6.384, "b": 6.352, "c": 6.433, "beta": 114.83}, "sites": [["Rh", "4e", 0.2152, 0.008, 0.2062], ["Sb", "4e", 0.3445, 0.6285, 0.134], ["As", "4e", 0.1524, 0.1368, 0.8252]], "relaxed_in": "r²SCAN", "starting_structure": "a calculated one from the Materials Project"}, "values": {"host_band_gap_eV": 0.59, "stable_charges": [0], "transition_levels": [], "formation_energy_with_fermi_level_at_valence_band_top_eV": {"0": 3.5}, "formation_energy_with_fermi_level_in_mid_gap_eV": 3.5, "growth_for_these_energies": {"favours_the_defect": "most", "chemical_potentials_from_elements_at_0_K_eV": {"N": -1.03, "As": -0.63}, "in_equilibrium_with": ["N₂ gas at 1000 K and 1 bar", "solid RhSb from the Materials Project"]}}, "ground_state": {"method": "r²SCAN", "program": "our DFT code", "energy_above_hull_meV_per_atom": 0, "magnetic_order": "none"}, "notes_on_the_results": {"notes": ["Aligned by the mean electrostatic potential, HSE06's valence-band top lies 0.17 eV below r²SCAN's, and its conduction-band bottom level with r²SCAN's, whose gap is 0.42 eV with the supercell's settings. These values leave out spin–orbit coupling, which narrows the ground state's gap by 0.03 eV. Unless it is said below, a deep level stays put while those edges move, so its depth changes by that edge's shift.", "The defect is neutral at every Fermi level, with no level in the gap.", "At a charge of 0, it has 3 Rh at 2.15 to 2.64 Å and 1 Sb at 2.24 Å, where As had 3 Rh at 2.46 Å and 1 Sb at 2.67 Å.", "The remaining notes are on the crystal's structure and ground state.", "In r²SCAN, a gap as narrow as this crystal's is often half the real one, or less."], "on_the_method": {"known_error": "This sort of defect wasn't checked systematically, but donors' levels deeper than 0.1 eV were 0.4 eV from measured ones on average, and anion vacancies' 0.6 eV; formation energies were 0.5 eV off for Schottky and Frenkel pairs, nearly all in halides, and a like calculation of neutral oxygen vacancies was 0.8 eV off."}}, "run_times": {"this_property": ["Our DFT code, r²SCAN single point (12 atoms, 40 k-points): 6 s on 4 vCPUs (AMD EPYC 9R45).", "Our DFT code, HSE06 single point with band energies (12 atoms, 72 k-points, bands at 8 k-points): 3.7 min on 16 vCPUs (AMD EPYC).", "Our DFT code, r²SCAN single point with band energies (12 atoms, 90 k-points, bands at 4 k-points): 15 s on 4 vCPUs (AMD EPYC).", "Our DFT code, r²SCAN DFPT permittivity and Born charges with their ground state (12 atoms, 36 k-points): 2.7 min on 16 vCPUs (AMD EPYC).", "Our DFT code, r²SCAN DFPT Γ-point phonons with their ground state (12 atoms, 36 k-points): 12 min on 16 vCPUs (AMD EPYC).", "pydefect, finite-size charge corrections, 12 runs: 2 to 3 s each on 4 vCPUs (AMD EPYC), summing to 26 s.", "Its runs, timed or not, include those on the perfect crystal, and any on an element, but not those behind its hull of competing phases."]}}